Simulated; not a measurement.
{"formula": "LaRh3PtB", "space_group": "P6/mmm", "property": "relaxed structure and formation energy", "method": {"name": "r²SCAN", "program": "dft", "known_error": "On alloys and other crystals with few anions or none in our tests, it missed measured formation enthalpies by 0.05 eV per atom and volumes by 1.5% on average. Its competing phases and elements may have used any of our builds. Put on one zero, their energies agreed within 0.13 meV per atom in nine of ten, but about one magnetic run in fifty ended in another state."}, "notes": ["A learned potential took the relaxation's first steps, and DFT finished it. No distortion of lower symmetry was looked for, except any that an order of spins or orbitals brings, so the crystal may be unstable against one.", "The values with spin–orbit coupling rest on a further run, with no atom moved. All the others leave it out.", "The hull is built from a list of measured and predicted phases of these elements, in the same method. Most of those were relaxed by a learned potential and then loosely by DFT, which in a few left the potential's cell as it was.", "In our tests the cohesive energies of 22 transition metals missed by 0.4 eV per atom on average, and a compound carries its elements' errors in proportion.", "The states at the Fermi level are averaged over about 0.1 eV.", "A label such as La1 counts that element's sites, in the structure's order.", "The formation energy is relative to double hcp La, fcc Rh, fcc Pt and α-rhombohedral B.", "Our list of phases has no other structure of this formula, so none was compared."], "values": {"formation_energy_eV_per_atom": -0.714, "energy_above_hull_meV_per_atom": 0, "cohesive_energy_eV_per_atom": 6.07, "band_gap_eV": 0.0, "states_at_fermi_level_per_eV_per_atom": 0.8, "unenhanced_sommerfeld_coefficient_mJ_per_K2_per_mol_of_atoms": 1.88, "density_g_per_cm3": 11.4, "volume_Å3_per_atom": 15.87, "magnetic_order": "none", "formation_energy_with_spin_orbit_eV_per_atom": -0.708, "band_gap_with_spin_orbit_eV": 0.0, "states_at_fermi_level_with_spin_orbit_per_eV_per_atom": 0.76, "dimensions_of_bonding": 3, "is_polar": false, "nearest_neighbours_Å": {"Rh–B": 2.15, "Rh–Pt": 2.74, "La–Rh": 3.09, "La–Pt": 3.14}, "neighbours": {"La1": "6 Pt at 3.14 Å, 12 Rh at 3.52 Å and 2 La at 3.71 Å", "La2": "12 Rh at 3.09 Å, 6 B at 3.14 Å and 2 La at 3.71 Å", "Rh": "2 B at 2.15 Å (94° apart), 5 Rh (4 at 2.72 and 1 at 2.94 Å), 2 Pt at 2.74 Å and 4 La (2 at 3.09 and 2 at 3.52 Å)", "Pt": "6 Rh at 2.74 Å, 3 La at 3.14 Å and 3 Pt at 3.14 Å", "B": "6 Rh at 2.15 Å and 3 La at 3.14 Å"}, "lowest_mixture_of_other_formulas": [{"formula": "La2Rh3Pt4", "space_group": "P1", "share_of_atoms": 0.375, "formation_energy_eV_per_atom": -0.808, "structure_is_from": "our own calculations"}, {"formula": "La2Rh9B6", "space_group": "P6/mmm", "share_of_atoms": 0.354, "formation_energy_eV_per_atom": -0.709, "structure_is_from": "the Materials Project"}, {"formula": "LaRh3B", "space_group": "Pm-3m", "share_of_atoms": 0.208, "formation_energy_eV_per_atom": -0.733, "structure_is_from": "the Materials Project"}, {"formula": "Rh", "share_of_atoms": 0.062}], "energy_above_that_mixture_meV_per_atom": -7}, "structure": {"cell": {"a": 5.444, "c": 7.421}, "sites": [["La", "1a", 0, 0, 0], ["La", "1b", 0, 0, 0.5], ["Rh", "6i", 0.5, 0, 0.3018], ["Pt", "2c", "1/3", "2/3", 0], ["B", "2d", "1/3", "2/3", 0.5]], "relaxed_in": "r²SCAN", "before_relaxation": {"source": "a calculated one, made by putting other elements into a structure from the Materials Project or the Crystallography Open Database and relaxing it with the learned potential PET-OMat", "space_group": "P6/mmm", "cell": {"a": 5.483, "c": 7.436}, "sites": [["La", "1a", 0, 0, 0], ["La", "1b", 0, 0, 0.5], ["Rh", "6i", 0.5, 0, 0.3033], ["Pt", "2c", "1/3", "2/3", 0], ["B", "2d", "1/3", "2/3", 0.5]]}}, "notes_on_the_results": {"notes": ["No lower state came from starting with parallel or opposed spins."]}, "run_times": {"relaxation_and_ground_state": ["The learned potential PET-MAD, first guess at the structure, which DFT may not use (12 atoms): 14 s on 4 vCPUs (AMD EPYC).", "r²SCAN single point, 17 runs (12 atoms): from 11 s (245 k-points, light settings) to 22 s (567 k-points) on 4 vCPUs (AMD EPYC), summing to 4.5 min.", "r²SCAN single point, 6 runs (spin-polarised, light settings): from 13 s (24 atoms, 147 k-points) to 32 s (24 atoms, 120 k-points) on 16 vCPUs (AMD EPYC), summing to 2.0 min.", "r²SCAN relaxation, 2 runs (12 atoms, 5 steps): 11 s (245 k-points) and 12 s (567 k-points) on 16 vCPUs (AMD EPYC).", "r²SCAN single point with band energies (12 atoms, 294 k-points, bands at 109 k-points): 8 s on 16 vCPUs (AMD EPYC).", "r²SCAN single point with density of states (12 atoms, 108 k-points, 864-point k-mesh for the density of states): 20 s on 4 vCPUs (AMD EPYC).", "r²SCAN+SOC single point with density of states (12 atoms, 108 k-points, 864-point k-mesh for the density of states): 21 s on 16 vCPUs (AMD EPYC).", "Together these used 66 vCPU-minutes."]}}